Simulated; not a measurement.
{"property": "core-level binding energies and their shifts (XPS)", "surface": "bare monoclinic HfO₂(-111)", "species": "HBr (hydrogen bromide), adsorbed whole. Its Br is bonded to 1 Hf of the surface.", "structure_from": "r²SCAN+rVV10 in our DFT code relaxed it, after a search with a learned potential. It's the lowest structure found in which the adsorbate stays whole, but the search also met a lower product of a reaction. In that functional it lies at -0.50 eV from the clean slab and the free adsorbate.", "series": ["Core levels after adsorption of the hydrides of Ge, As, Se and Br on bare monoclinic HfO₂(-111), changing the element", "Core levels after adsorption of the hydrogen halides on bare monoclinic HfO₂(-111), changing the halogen", "Core levels after adsorption of HBr on bare oxides, changing the oxide", "Core levels after adsorption of HBr on bare HfO₂, changing its form and face", "Core levels after adsorption of HBr on monoclinic HfO₂(-111), changing how the surface is ended"], "slab": "The slab was cut from the bulk crystal, with 3 trilayers, of which the lowest is held. Its back is bare and relaxed. Here its cell has 72 O, 36 Hf, Br and H in all, on 1.31 nm², which makes 0.76 of the added species per nm².", "definition": "A binding energy is the energy that takes one electron out of that atom's core shell, with the other electrons relaxed and the nuclei held, as in the main line of an X-ray photoelectron spectrum (XPS). It counts from the clean face's vacuum level, with the substrate's own lines held where they are on the clean face, as spectra are aligned in practice. A measured spectrum counts from the sample's Fermi level, and so lies several eV lower, so it's the distances between the lines here, the substrate's included, that compare with one. A shift is this line less the other, so that a positive one is a higher binding energy. Its initial-state part is the change in the depth of the shell's Kohn–Sham level without a hole, and its final-state part is the rest, which is negative where the hole is better screened. Satellites, multiplets and vibrations are left out.", "method": "Plane-wave PAW DFT in VASP 6.6.1, in r²SCAN, HSE06 and PBEsol, all on that one structure, with a cutoff of 450 eV, real-space projectors, Gaussian smearing of 0.05 eV, the Γ point, and the Coulomb kernel cut off across the vacuum. The PAW files are O, Hf_sv_GW, Br_GW and H. Each energy is the difference of two self-consistent total energies, with and without the hole (ΔSCF). The hole is spherical and has no spin, and the rest of the core is frozen. The runs have no spin. The electron leaves the slab. Our own classical correction turns the thin slab, with a hole in every cell, into a thick solid with one hole. It treats the hole as a charge in a layered dielectric (after Komsa and Pasquarello, Phys. Rev. Lett. 110, 095505, 2013), whose permittivity is the slab's own answer to a field in r²SCAN. With a hole the bands' fillings are held, with few or no empty bands, so VASP's warnings of too few bands and of their order are expected. The energy is minimised until a step gains under 3 meV, or for at most 16 steps (twice, if those still gain over 30), in PBEsol from the ground state's orbitals, and then in each other functional from the last one's. That aims at the state which grows out of the ground state, though where the hole pulls an empty level down, electrons can drift into it. Charges are Bader's, from critic2, and count the hole's own. They're only a rough guide to a shift, since a hole makes its atom's basin swell, and the border between two atoms of one element moves easily. So a species' gain of Bader electrons overstates what the hole draws from the slab, most of all where its atom is bonded to the surface. A bond here is a distance within about 0.4 Å of the sum of two covalent radii.", "scale": "The calculation gives only differences, so each functional is made to match one measured line of each element, which no shift depends on: Br 3d5/2 at 77.36 eV in HBr gas (as given by Beach, 1985); Hf 4f7/2 at 14.2 eV from the Fermi level in hafnium (as given by the X-Ray Data Booklet), with HSE06 made to match r²SCAN on HfCl4 gas instead; O 1s at 539.9 eV in H2O gas (as given by Ozaki et al., 2016). ", "known_errors": "Our lab check was on OH, water and small molecules on oxides, half of them on TiO₂. r²SCAN missed 14 measured shifts between two lines of one element in one sample by 0.30 eV on average, or 11% of their mean size (HSE06 by 0.31 eV and PBEsol by 0.29 eV), and by 1.1 at most, and had the right sign in 14 of the 14 of 0.2 eV or more. It missed 4 distances between lines of unlike elements by 0.34 eV on average, or 0.16% (HSE06 by 0.26 eV and PBEsol by 0.53 eV), and by 0.5 at most. That met our own marks. It had no case like this one, with such a species on this sort of substrate, so these values' errors may be larger. A transition metal's own line in a compound is less sure: r²SCAN missed 6 measured shifts of Ti, Cr, Fe and Co between gases by 0.45 eV on average, or 18% (HSE06 by 0.30 eV). The scale of Hf is set in a metallic crystal, and carries over to other materials less well. On such scales r²SCAN's binding energies of gases were off from measurements by -0.1 to +0.1 eV for Sn, -1.2 to -0.3 eV for Ti, -1.1 to -0.3 eV for Cr, +0.3 to +0.4 eV for Fe and +0.2 to +0.9 eV for Co (at most 0.3%), and no other element was tested. A distance between such a line and another element's has that error too, and shifts between like compounds should be surer. On the molecules by which we chose the PAW files, r²SCAN's shifts differed on average from those of all-electron PySCF, whose whole core relaxes, by 0.08 eV for Br (3%; 4 molecules; 0.01 eV in the final-state part alone), 0.04 eV for Hf (2%; 3 molecules; 0.25 eV in the final-state part alone) and 0.03 eV for O (2%; 8 molecules; 0.05 eV in the final-state part alone). In tests on a few insulators and semiconductors, a line moved by 0.03 eV on average and 0.16 at most with the holes twice as far apart, at the same coverage (21 holes, in PBEsol); by 0.03 eV on average and 0.10 at most with a thicker slab (9 holes, in PBEsol); by 0.01 eV on average and 0.08 at most with a finer k-mesh (15 holes, in PBEsol); by 0.03 eV on average and 0.13 at most with a cutoff of 600 eV and exact projectors (9 holes, in r²SCAN). Between our thin slabs of one compound, the distance of the substrate's own lines from each other varies by up to about 0.4 eV (0.7 in SrTiO₃). No shift of a surface species from a free molecule was checked against measurements, and such a one also has the error of the face's vacuum level. The lines are for this coverage, and include the field of the species in the other cells. In three PBEsol tests outside metals, a quarter of the coverage moved a line by 0.14 to 0.37 eV, or 14 to 27% of the species' change to the vacuum level. A line also depends on its structure: bonds 0.02 Å shorter moved one molecule's Hf 4f by 0.22 eV.", "substrate": {"about": "Its own lines are of a hole on one atom near the clean slab's middle, which is only 4 Å under its outermost atoms, moved by their initial-state shifts to the mean of that element's atoms there.", "binding_energy_eV": {"Hf 4f7/2": {"r²SCAN": 21.57, "HSE06": 21.54, "PBEsol": 21.24}, "O 1s": {"r²SCAN": 535.48, "HSE06": 535.48, "PBEsol": 535.65}}, "standard_deviation_of_those_atoms'_levels_in_r²SCAN_eV": {"Hf": 0.1, "O": 0.33}, "electronic_permittivity_in_the_slab's_middle_in_r²SCAN": 4.5, "change_of_the_vacuum_level_from_the_clean_face's_in_r²SCAN_eV": -0.33}, "lines": [{"line": "Br 3d5/2", "atom": "Br1", "which_is": "Br in HBr, bonded to H, and to Hf of the surface", "atoms_like_it_with_itself": 1, "bond_lengths_ang": {"H": [1.42], "surface Hf": [3.05]}, "height_over_the_clean_face's_outermost_heavy_atom_ang": 1.8, "binding_energy_eV": {"r²SCAN": 76.89, "HSE06": 76.92, "PBEsol": 76.8}, "shifts": [{"from": "free HBr's Br bonded to H", "eV": {"r²SCAN": -0.47, "HSE06": -0.44, "PBEsol": -0.56}, "initial-state_part_in_r²SCAN_eV": 1.07, "final-state_part_in_r²SCAN_eV": -1.54}], "in_r²SCAN": {"bader_charge_without_and_with_the_hole_e": [-0.12, 0.41], "species'_gain_of_bader_electrons_with_the_hole": 0.15, "correction_for_the_hole's_images_already_included_eV": 2.66}}, {"line": "Hf 4f7/2", "atom": "Hf2", "which_is": "surface Hf bonded to 6 O, and to Br of the species", "atoms_like_it_with_itself": 1, "bond_lengths_ang": {"O": [2.03, 2.08, 2.1, 2.15, 2.23, 2.24], "species Br": [3.05]}, "height_over_the_clean_face's_outermost_heavy_atom_ang": -1.1, "binding_energy_eV": {"r²SCAN": 21.85, "HSE06": 21.84, "PBEsol": 21.5}, "shifts": [{"from": "the substrate's own line", "eV": {"r²SCAN": 0.28, "HSE06": 0.31, "PBEsol": 0.26}, "initial-state_part_in_r²SCAN_eV": 0.23, "final-state_part_in_r²SCAN_eV": 0.05}], "in_r²SCAN": {"bader_charge_without_and_with_the_hole_e": [2.62, 2.74], "correction_for_the_hole's_images_already_included_eV": 2.2}}], "agreement_of_the_functionals": {"shifts_whose_sign_they_agree_on": 2, "shifts_whose_sign_they_disagree_on": 0, "their_mean_span": "0.08 eV, or 22% of the shifts' mean size"}, "clean_face's_top_atoms'_binding_energies_in_r²SCAN_eV": ["Hf bonded to 6 O, 1.4 Å deep: 21.67", "Hf bonded to 7 O, 1.4 Å deep: 21.33"], "structure": {"about": "In Å, with z along the outward normal. The atoms with lines are numbered, and the rest of the species and the slab's nearest atoms follow.", "cell_ang": [[11.87, 0.0, 0.0], [-4.945, 11.033, 0.0], [0.0, 0.0, 22.0]], "atoms": ["Br1 0.00 0.00 0.00", "Hf2 -0.77 -0.36 -2.93", "H -0.46 -1.26 0.47", "O -0.72 -0.71 -4.93", "O -1.97 -1.92 -2.24", "O 1.25 0.22 -3.04", "O 0.47 -2.11 -2.75", "O -2.80 0.10 -3.73", "O -1.37 1.73 -2.37", "Hf -3.82 -1.80 -3.23", "Hf 2.38 -1.57 -3.26", "Hf -2.45 0.17 -5.83", "Hf -0.82 -3.79 -2.72", "O 1.34 2.66 -1.81", "Hf -3.23 2.11 -3.26"]}, "run_times": ["the ground state of a slab in VASP, in PBEsol and then r²SCAN and then HSE06, with its answer to a field (110 atoms): 2,698 s on 16 vCPUs (Intel Xeon).", "a core hole of a slab in VASP, in PBEsol and then r²SCAN and then HSE06, 2 runs (110 atoms): 2,435 to 2,450 s each on 16 vCPUs (Intel Xeon)."]}